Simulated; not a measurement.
{"formula": "ZnMnCr2F8", "space_group": "C2/m", "property": "a calculation that gave no result", "of": {"calculation": "magnetocrystalline anisotropy", "settings": {"functional": "r2SCAN", "self-consistent": false}}, "method": {"name": "magnetocrystalline anisotropy, for the crystal as relaxed in r²SCAN+U (U = 1.7 eV on Mn and 1 eV on Cr)", "program": "dft"}, "notes": ["The remaining notes are on the crystal's structure and ground state.", "In our tests on five chlorides and bromides, the gap in r²SCAN with a U was up to 1.5 eV too narrow. We have tested no fluoride, whose gap may be several eV too narrow.", "r²SCAN+U can choose the wrong magnetic order, or give one to a crystal that really has none."], "caution": "The crystal's structure or ground state is in some doubt; see the notes after the results.", "structure": {"cell": {"a": 6.852, "b": 6.616, "c": 6.707, "beta": 94.84}, "sites": [["Zn", "2a", 0, 0, 0], ["Mn", "2c", 0, 0, 0.5], ["Cr", "4i", 0.4958, 0, 0.2455], ["F", "4i", 0.2893, 0, 0.0203], ["F", "4i", 0.3018, 0, 0.5256], ["F", "8j", 0.0004, 0.1976, 0.2418]], "relaxed_in": "r²SCAN+U (U = 1.7 eV on Mn and 1 eV on Cr)", "starting_structure": "a calculated one from the Alexandria database"}, "ground_state": {"method": "r²SCAN+U", "program": "dft", "energy_above_hull_meV_per_atom": 45, "magnetic_order": "ferrimagnetic", "kind_of_order_is_decided_in_this_method": false}, "notes_on_the_results": {"notes": ["The anisotropy is not settled, since the spins' response to spin–orbit coupling comes out unstable. An unstable response may be the method's fault, or the calculated collinear order may be no minimum.", "The remaining notes are on the crystal's structure and ground state.", "The magnetic order is undecided, since the lowest states are too close to rank with confidence.", "The gap depends on the order: in r²SCAN+U and on the same k-points, another state, with opposed spins and no net moment, has a gap that is 0.06 eV wider."]}, "run_times": {"this_calculation": ["r²SCAN single point with force-theorem magnetic anisotropy, stopped by an error, 3 runs (12 atoms, 75 k-points, spin-polarised): 22 to 32 s each on 16 vCPUs (AMD EPYC), summing to 83 s."]}}